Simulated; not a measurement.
{"material": "amorphous SiO₂/largely crystalline HfO₂ with an oxide layer of 75% Ca and 25% Ra", "family": "dipole layers between amorphous silica and largely crystalline hafnia", "design": {"dopant": "Ca", "codopant": "Ra", "share": 25}, "added_cations_1e14_per_cm2": {"Ca": 5.44, "Ra": 1.81}, "method": "Learned potentials made this structure. NEP89 quenched the two films, and PET-MAD relaxed them, and then, with every mass set to 25 u, melted the middle of the stack at 5000 K, held it at 3200 K for 4.5 ps, cooled it to 1400 K in 9 ps and then to 100 K, and relaxed it. r²SCAN at 500 eV (PAW, Γ point, dipole correction) then relaxed it for up to 12 steps, towards 0.12 eV/Å. Atoms tagged 0 stayed where the potentials put them, and those tagged 2 moved as one body. The undoped stacks' and crystalline oxides' values were calculated beforehand in the DFT code, with the same PAW files. A threshold shift is the vacuum step of a blank, which is the same stack with a layer of HfO₂, less this stack's.", "check_against_measurements": "This method missed its check: for six elements, differences between mean shifts were 0.32 V off, where 0.25 was allowed and predicting no change gives 0.44. That supports a large change's direction, and not its size. The other quantities are unchecked. No measured shift was compared for Ca. No measured shift was compared for Ra.", "limits": "There is no silicon channel, gate metal or fixed charge, and the layer was put at the interface by hand. The potentials have no explicit long-range electrostatics. PET-MAD's energies favour large dipoles more than r²SCAN's do, so it probably exaggerates differences between layers. The slab's free faces can set its gap. The melt's height is fixed by an assumed volume for each oxide, which the added thickness mostly repeats.", "note": "This is one small glass. Its step scatters from glass to glass by 0.6 to 1.2 V, depending on the layer, so only the mean of many is a prediction. A state's shares are as the DFT code divides it among the atoms, and another division would give other shares.", "zero_of_the_shifts": "The blank only adds HfO₂ to HfO₂, which should shift nothing, yet its vacuum step lies 0.26 ± 0.05 V from that of the stack with no layer, for an unknown cause. So the zero of these shifts is unsure by about that much, and those from the blank were mostly more negative than the measured ones.", "threshold_shift_of_all_cells_V": {"mean": -1.107, "standard_error": 0.083, "cells": 127, "mean_from_the_stack_with_no_layer": -0.846}, "r2SCAN": {"vacuum_step_hafnia_less_silica_eV": 0.551, "slab_gap_eV": 3.493, "highest_filled_state_shares": {"O": 0.96, "Si": 0.0, "Hf": 0.04, "Ca": 0.0, "Ra": 0.0}, "lowest_empty_state_shares": {"O": 0.67, "Si": 0.17, "Hf": 0.01, "Ca": 0.13, "Ra": 0.02}, "threshold_shift_V": -1.654, "largest_force_left_eV_per_angstrom": 0.08, "dopants": {"Ca": {"effective_coordination_number": 4.2, "oxygen_bond_angstrom": 2.33, "share_of_its_oxygens_on_Si": 0.75, "share_of_its_oxygens_on_Hf": 0.29}, "Ra": {"effective_coordination_number": 6.48, "oxygen_bond_angstrom": 2.915, "share_of_its_oxygens_on_Si": 0.31, "share_of_its_oxygens_on_Hf": 0.85}}, "Si_O_Si_bridges": 42, "oxygens_on_one_Si": 12, "O_O_bonds": 0}, "structure_from_the_learned_potentials": {"cell_angstrom": [10.5, 10.5, 29.0], "elements": "O Si O Si O O Si Si O Si O Si O O O O Si O O O O Si Si O O O Si O O O O O Si O O O O Si O O O O Si O O Si Si Si O O O Si O O Si O O O O O O Si Si O O O O O Si Si Si Si O O O O O Hf O Hf O Hf O O O O Hf O O O Hf O O O Hf Hf O O O O O Hf O O O Hf O O O O O Hf Hf Hf Hf Hf Hf O O Hf O O O O Hf Hf O Hf O O Hf O Hf O O O O Hf Hf Hf O O O O O Ca O Ca O Ca O O O Ca O O Ca Ra Ra Ca", "tags": "1100011110000011101010000110011010101000100101000000110010011111111111001212111211112212122112111112212212221221121221222122121222221111221212111111111111111111", "positions_angstrom": [[7.059, 1.024, 14.203], [6.85, 2.368, 11.2], [5.775, 4.204, 5.512], [0.482, 7.724, 6.155], [7.397, 4.171, 7.522], [2.889, 4.003, 9.962], [6.628, 10.01, 13.972], [1.594, 7.738, 14.758], [6.633, 3.659, 12.162], [7.151, 4.893, 6.075], [1.87, 5.605, 8.391], [2.647, 4.184, 8.401], [4.549, 8.046, 6.413], [10.038, 4.964, 7.387], [6.971, 2.652, 9.618], [8.264, 1.724, 11.713], [6.3, 6.635, 9.82], [0.224, 9.252, 5.611], [7.582, 7.705, 9.755], [6.677, 8.81, 7.526], [7.086, 5.329, 10.329], [1.114, 0.074, 6.064], [10.056, 5.0, 5.756], [2.691, 8.866, 8.316], [0.391, 0.531, 7.432], [10.183, 9.141, 11.902], [1.085, 8.466, 11.968], [0.072, 7.45, 7.731], [1.223, 1.496, 5.282], [10.287, 5.76, 9.925], [0.282, 1.536, 12.31], [8.544, 4.627, 5.251], [2.856, 9.756, 9.717], [0.797, 4.043, 5.275], [0.952, 6.82, 11.885], [3.434, 2.932, 5.567], [6.946, 10.166, 9.917], [5.918, 7.465, 7.044], [4.088, 4.281, 7.666], [10.306, 6.548, 5.273], [7.855, 8.987, 14.185], [8.363, 1.619, 7.617], [0.286, 5.98, 8.411], [10.147, 3.228, 10.416], [2.669, 10.062, 6.117], [7.386, 5.082, 11.918], [9.507, 0.617, 8.239], [7.537, 9.067, 8.872], [5.611, 6.534, 8.337], [2.092, 7.518, 6.103], [8.942, 9.605, 8.344], [4.738, 3.371, 6.469], [5.571, 1.367, 11.378], [9.848, 0.876, 9.78], [7.131, 2.637, 8.007], [1.788, 3.089, 7.529], [9.01, 4.938, 12.101], [5.706, 2.26, 7.24], [6.842, 6.506, 6.107], [6.149, 9.53, 12.348], [2.323, 0.71, 9.856], [9.787, 1.763, 11.093], [5.704, 10.297, 10.958], [5.179, 7.092, 10.839], [2.181, 8.669, 10.773], [1.891, 8.602, 13.401], [4.433, 9.718, 10.199], [0.359, 8.184, 15.65], [1.768, 5.742, 12.812], [10.263, 4.658, 11.135], [1.808, 2.898, 5.891], [3.081, 8.616, 6.751], [7.608, 6.994, 18.588], [1.978, 9.038, 23.745], [10.297, 2.715, 15.693], [5.479, 9.036, 23.741], [5.835, 0.108, 19.886], [0.082, 10.198, 19.41], [0.702, 10.112, 17.61], [3.73, 2.639, 23.307], [1.996, 5.286, 20.079], [3.798, 6.497, 19.578], [5.571, 6.841, 15.394], [2.889, 7.861, 15.694], [3.732, 4.108, 21.916], [7.231, 4.107, 21.925], [4.872, 5.322, 16.6], [1.988, 6.596, 23.689], [1.95, 0.082, 20.123], [0.228, 4.111, 21.928], [7.228, 2.634, 23.311], [7.9, 1.712, 17.434], [9.432, 4.724, 17.84], [8.978, 6.594, 23.696], [3.797, 10.017, 19.409], [0.181, 6.061, 19.282], [3.816, 1.566, 18.735], [9.664, 1.548, 19.25], [8.561, 9.914, 19.956], [1.982, 3.787, 23.737], [7.233, 1.382, 21.725], [4.901, 8.513, 16.452], [3.737, 6.637, 21.731], [0.221, 1.385, 21.73], [6.436, 9.156, 17.549], [5.482, 5.226, 22.213], [0.226, 9.357, 21.931], [7.232, 6.635, 21.734], [2.585, 8.14, 19.315], [3.727, 9.357, 21.924], [8.977, 3.786, 23.745], [6.915, 8.599, 19.462], [1.634, 8.314, 17.506], [3.73, 7.888, 23.318], [2.831, 3.139, 19.281], [0.228, 7.89, 23.324], [8.979, 5.227, 22.221], [3.771, 4.527, 18.302], [5.48, 1.343, 23.677], [7.229, 7.887, 23.321], [3.728, 1.382, 21.725], [6.904, 3.104, 19.492], [7.231, 9.354, 21.926], [5.48, 6.593, 23.69], [9.728, 2.777, 17.56], [0.227, 2.639, 23.315], [3.828, 4.048, 15.585], [5.48, 10.47, 22.208], [0.231, 6.638, 21.739], [8.977, 9.038, 23.749], [1.977, 10.474, 22.214], [5.476, 3.785, 23.738], [7.558, 1.326, 19.414], [3.533, 9.636, 17.463], [4.395, 6.944, 17.695], [5.034, 8.233, 19.902], [1.977, 1.347, 23.682], [8.977, 10.474, 22.214], [7.288, 5.009, 19.128], [1.982, 5.227, 22.215], [10.471, 8.036, 18.965], [8.975, 1.344, 23.688], [1.37, 6.096, 14.359], [5.531, 5.47, 20.083], [9.027, 5.266, 20.172], [3.161, 6.414, 10.3], [1.274, 3.081, 18.141], [1.648, 4.357, 16.222], [1.054, 4.414, 12.17], [2.25, 2.346, 11.252], [6.597, 4.65, 17.178], [7.038, 6.315, 12.854], [3.313, 5.846, 12.531], [8.254, 8.217, 12.104], [5.261, 9.638, 14.779], [1.258, 6.26, 17.544], [5.007, 7.226, 13.19], [5.481, 1.877, 16.381], [8.465, 6.939, 15.989], [9.401, 1.31, 14.197]]}, "structure_after_r2SCAN": {"cell_angstrom": [10.5, 10.5, 29.0], "elements": "O Si O Si O O Si Si O Si O Si O O O O Si O O O O Si Si O O O Si O O O O O Si O O O O Si O O O O Si O O Si Si Si O O O Si O O Si O O O O O O Si Si O O O O O Si Si Si Si O O O O O Hf O Hf O Hf O O O O Hf O O O Hf O O O Hf Hf O O O O O Hf O O O Hf O O O O O Hf Hf Hf Hf Hf Hf O O Hf O O O O Hf Hf O Hf O O Hf O Hf O O O O Hf Hf Hf O O O O O Ca O Ca O Ca O O O Ca O O Ca Ra Ra Ca", "tags": "1100011110000011101010000110011010101000100101000000110010011111111111001212111211112212122112111112212212221221121221222122121222221111221212111111111111111111", "positions_angstrom": [[6.879, 1.01, 14.2], [6.8, 2.33, 11.184], [5.775, 4.204, 5.512], [0.482, 7.724, 6.155], [7.397, 4.171, 7.522], [2.861, 3.997, 9.964], [6.47, 9.992, 13.988], [1.28, 7.84, 14.735], [6.578, 3.616, 12.142], [7.151, 4.893, 6.075], [1.87, 5.605, 8.391], [2.647, 4.184, 8.401], [4.549, 8.046, 6.413], [10.038, 4.964, 7.387], [6.957, 2.648, 9.607], [8.194, 1.651, 11.698], [6.256, 6.646, 9.834], [0.224, 9.252, 5.611], [7.547, 7.708, 9.764], [6.677, 8.81, 7.526], [7.01, 5.324, 10.34], [1.114, 0.074, 6.064], [10.056, 5.0, 5.756], [2.691, 8.866, 8.316], [0.391, 0.531, 7.432], [9.962, 9.181, 11.694], [0.872, 8.543, 11.892], [0.072, 7.45, 7.731], [1.223, 1.496, 5.282], [10.241, 5.731, 9.893], [0.222, 1.519, 12.33], [8.544, 4.627, 5.251], [2.797, 9.784, 9.716], [0.797, 4.043, 5.275], [0.786, 6.893, 11.838], [3.434, 2.932, 5.567], [6.871, 10.162, 9.868], [5.918, 7.465, 7.044], [4.088, 4.281, 7.666], [10.306, 6.548, 5.273], [7.699, 8.98, 14.206], [8.363, 1.619, 7.617], [0.286, 5.98, 8.411], [10.039, 3.224, 10.458], [2.669, 10.062, 6.117], [7.289, 5.063, 11.932], [9.507, 0.617, 8.239], [7.537, 9.067, 8.872], [5.611, 6.534, 8.337], [2.092, 7.518, 6.103], [8.942, 9.605, 8.344], [4.738, 3.371, 6.469], [5.509, 1.348, 11.326], [9.85, 0.899, 9.768], [7.131, 2.637, 8.007], [1.788, 3.089, 7.529], [8.921, 4.982, 12.085], [5.706, 2.26, 7.24], [6.842, 6.506, 6.107], [6.068, 9.514, 12.327], [2.318, 0.762, 9.804], [9.726, 1.734, 11.116], [5.646, 10.27, 10.939], [5.122, 7.1, 10.835], [2.043, 8.746, 10.758], [1.541, 8.731, 13.38], [4.356, 9.684, 10.217], [0.026, 8.237, 15.616], [1.605, 5.852, 12.808], [10.174, 4.668, 11.133], [1.808, 2.898, 5.891], [3.081, 8.616, 6.751], [7.224, 6.993, 18.683], [1.596, 9.082, 23.757], [10.002, 2.69, 15.742], [5.096, 9.08, 23.753], [5.466, 0.116, 19.902], [-0.281, 10.188, 19.439], [0.371, 10.135, 17.641], [3.347, 2.682, 23.319], [1.621, 5.326, 20.086], [3.416, 6.53, 19.58], [5.252, 6.828, 15.426], [2.57, 7.989, 15.667], [3.349, 4.152, 21.928], [6.848, 4.15, 21.937], [4.525, 5.309, 16.611], [1.605, 6.639, 23.701], [1.584, 0.109, 20.135], [-0.154, 4.155, 21.94], [6.846, 2.678, 23.324], [7.564, 1.712, 17.441], [9.101, 4.742, 17.838], [8.596, 6.638, 23.708], [3.432, 10.05, 19.42], [-0.19, 6.068, 19.272], [3.463, 1.596, 18.741], [9.305, 1.537, 19.269], [8.194, 9.912, 19.975], [1.6, 3.83, 23.749], [6.85, 1.425, 21.737], [4.602, 8.518, 16.482], [3.355, 6.68, 21.743], [-0.161, 1.429, 21.742], [6.118, 9.151, 17.587], [5.099, 5.269, 22.225], [-0.156, 9.4, 21.943], [6.849, 6.678, 21.746], [2.214, 8.186, 19.307], [3.345, 9.4, 21.936], [8.594, 3.829, 23.757], [6.545, 8.596, 19.545], [1.291, 8.342, 17.49], [3.348, 7.931, 23.33], [2.495, 3.154, 19.326], [-0.154, 7.933, 23.336], [8.596, 5.27, 22.233], [3.384, 4.525, 18.283], [5.098, 1.386, 23.689], [6.846, 7.93, 23.333], [3.345, 1.425, 21.737], [6.545, 3.092, 19.5], [6.848, 9.397, 21.939], [5.098, 6.636, 23.702], [9.377, 2.783, 17.596], [-0.155, 2.682, 23.327], [3.485, 4.056, 15.554], [5.097, 10.514, 22.22], [-0.152, 6.681, 21.751], [8.594, 9.081, 23.761], [1.595, 10.517, 22.226], [5.094, 3.828, 23.75], [7.204, 1.322, 19.413], [3.245, 9.674, 17.469], [3.993, 6.957, 17.672], [4.648, 8.244, 19.906], [1.595, 1.39, 23.694], [8.595, 10.518, 22.227], [6.9, 5.007, 19.179], [1.599, 5.271, 22.227], [10.099, 8.04, 18.942], [8.592, 1.387, 23.7], [1.128, 6.197, 14.318], [5.128, 5.474, 20.092], [8.664, 5.267, 20.182], [3.093, 6.468, 10.332], [0.908, 3.09, 18.224], [1.328, 4.352, 16.302], [0.976, 4.483, 12.146], [2.178, 2.352, 11.277], [6.245, 4.663, 17.221], [6.892, 6.256, 12.889], [3.153, 6.007, 12.541], [8.147, 8.138, 12.218], [5.085, 9.572, 14.739], [0.92, 6.286, 17.541], [4.908, 7.276, 13.253], [5.107, 1.81, 16.402], [8.11, 6.961, 16.176], [9.202, 1.237, 14.275]]}, "run_times": ["melt and quench of 2 cells with the learned potential PET-MAD, 64 runs (160 atoms): 3,443 to 6,582 s each on 4 vCPUs (AMD EPYC, Intel Xeon).", "r²SCAN relaxation, 127 runs (160 atoms): 231 to 2,718 s each on 16 vCPUs (AMD EPYC, Intel Xeon).", "HSE06 single point, 4 runs (160 atoms): 812 to 946 s each on 16 vCPUs (Intel Xeon)."]}